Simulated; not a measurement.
{"formula": "CrF2", "space_group": "P2_1/c", "property": "pair of antisites", "of": {"defect": "Cr and F on each other's sites", "charge": 0}, "method": {"name": "r²SCAN+U (U = 1 eV on Cr) supercell, relaxed in a fixed cell", "program": "dft", "known_error": "It wasn't checked against measurement; in our tests larger cells changed it by up to 0.52 eV, and may change it by more where the two atoms aren't neighbours or leave their sites."}, "notes": ["DFT relaxed at least one pair, and any others may have been relaxed only by a learned potential (PET-OMat).", "Only the neutral defect was calculated, though in a crystal with a gap a charged one may cost less.", "The remaining notes are on the crystal's structure and ground state.", "In our tests on five chlorides and bromides, the gap in r²SCAN with a U was up to 1.5 eV too narrow. We have tested no fluoride, whose gap may be several eV too narrow.", "r²SCAN+U can choose the wrong magnetic order, or give one to a crystal that really has none."], "caution": "Some of these results are doubtful; see the notes after them.", "values": {"energy_to_exchange_two_nearby_atoms_eV": null}, "structure": {"cell": {"a": 3.57, "b": 4.679, "c": 5.533, "beta": 122.04}, "sites": [["Cr", "2a", 0, 0, 0], ["F", "4e", 0.2473, 0.1969, 0.7949]], "relaxed_in": "r²SCAN+U (U = 1 eV on Cr)", "starting_structure": "a measured one from the Crystallography Open Database"}, "ground_state": {"method": "r²SCAN+U", "program": "dft", "energy_above_hull_meV_per_atom": 14, "magnetic_order": "ferromagnetic"}, "notes_on_the_results": {"notes": ["Its energy isn't settled. No pair that was calculated stays exchanged: on relaxing, an atom goes back to its own site.", "The remaining notes are on the crystal's structure and ground state.", "The lowest calculated mixture of competing phases rests on the fitted energy of Cr, with which that metal's compounds are usually off by 0.1 eV for each of its atoms, and seldom by over 0.3. Alloys and other metal-rich compounds of Cr are left out in r²SCAN+U, and one of them might lower the mixture."]}, "run_times": {"this_property": ["The learned potential PET-OMat, relaxations of a supercell with an antisite pair, 2 runs (72 atoms): 48 s (1 defect position) and 57 s (2 defect positions) on 16 vCPUs (AMD EPYC).", "r²SCAN+U relaxation in a fixed cell, 4 runs (72 atoms, 9 k-points, spin-polarised): from 1.8 min (9 steps) to 8.1 min (33 steps) on 16 vCPUs (AMD EPYC), summing to 24 min.", "r²SCAN+U single point, 3 runs (72 atoms, 9 k-points, spin-polarised): 49 to 53 s each on 16 vCPUs (AMD EPYC), summing to 2.5 min.", "r²SCAN+U single point, 2 runs (6 atoms, spin-polarised): 8 s (192 k-points) and 8 s (108 k-points) on 4 vCPUs (AMD EPYC).", "Together these used 7.6 vCPU-hours.", "Its runs, timed or not, include those on the perfect crystal."]}}